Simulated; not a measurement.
{"formula": "SrYAgTe3", "space_group": "Cmcm", "property": "surface energy and band edges", "of": {"face": "(0 0 1)", "termination": "half a plane of SrAgTe, with Te at 2.21 Å beneath it as cut"}, "method": {"name": "r²SCAN+rVV10 on a slab, with HSE06 for the band edges that are marked so", "program": "dft", "known_error": "In our tests on ten faces, ionisation energies were on average 0.4 eV off in HSE06 and 0.8 in r²SCAN, and up to 1.1 and 1.7 too low (MgO), and seven faces' affinities 0.3 and 0.4 eV off on average, and up to 0.9 and 1.2; the surface energy is untested."}, "notes": ["The band edges are the crystal's own, and leave out the face's states in the gap.", "The cut leaves half of one plane on each side, and a face that ends in a whole plane can have very different values.", "The cut breaks 9.3 Sr–Te (3.43 to 3.87 Å), 3.1 Ag–Te (2.77 Å) and 3.1 Y–Te (3.13 Å) bonds per nm², besides 6.2 Ag–Y (3.62 Å) contacts, for the two new faces together.", "The slab is bare and stoichiometric. A learned potential (PET-OMat) chose its cut and starting positions, from which r²SCAN+rVV10 relaxed it, with its middle held. A reconstruction may have been missed.", "The remaining notes are on the crystal's structure and ground state.", "r²SCAN+rVV10 puts Cu's and Ag's filled d levels too high, so such a compound's gap is typically 0.6 to 1.1 eV too narrow, and can close.", "With spin–orbit coupling a gap in r²SCAN+rVV10 is usually too narrow, so it needn't be nearer the real one than the gap without."], "caution": "The crystal's structure or ground state is in some doubt; see the notes after the results.", "structure": {"cell": {"a": 4.409, "b": 14.651, "c": 11.358}, "sites": [["Ag", "4c", 0, 0.4717, 0.25], ["Sr", "4c", 0, 0.7599, 0.25], ["Y", "4a", 0, 0, 0], ["Te", "4c", 0, 0.0892, 0.25], ["Te", "8f", 0, 0.3571, 0.0556]], "relaxed_in": "r²SCAN+rVV10", "starting_structure": "a calculated one, made by putting other elements into a structure from the Materials Project or the Crystallography Open Database and relaxing it with the learned potential PET-OMat", "slab": {"atoms": 48, "thickness_A": 22.7, "surface_cell": {"a": 4.41, "b": 14.65, "gamma": 90.0}}}, "values": {"surface_energy_J_per_m2": 0.59, "ionisation_energy_eV": 4.87, "electron_affinity_eV": 3.78, "ionisation_energy_hse06_eV": 5.07, "electron_affinity_hse06_eV": 3.63, "gap_at_face_eV": 0.88, "filled_surface_states_above_valence_top_eV": 0.22, "tensile_surface_stress_averaged_over_directions_N_per_m": -0.1, "outer_atoms_move_out_from_slab_middle_A": {"Sr": -0.67, "Te": 0.28, "Ag": -0.33}}, "ground_state": {"method": "r²SCAN+rVV10", "program": "dft", "energy_above_hull_meV_per_atom": 11, "magnetic_order": "none"}, "notes_on_the_results": {"notes": ["The values leave out spin–orbit coupling, which takes the crystal's gap from 1.10 to 0.85 eV, and can move both band edges.", "The remaining notes are on the crystal's structure and ground state.", "The crystal lies 11 meV per atom above another structure of this formula, one from OQMD in space group Pnma."]}, "run_times": {"this_property": ["The learned potential PET-OMat, first guess at the structure, which DFT may not use (12 atoms): 12 s on 4 vCPUs (AMD EPYC).", "The learned potential PET-OMat, screening and relaxations of candidate slabs, 3 runs (at most 128 atoms): from 66 s (1 face) to 6.8 min (14 faces) on 16 vCPUs (AMD EPYC), summing to 9.0 min.", "r²SCAN+rVV10 relaxation in a fixed cell, 6 runs (cell with vacuum): from 27 s (24 atoms, 8 k-points, 6 steps) to 61 s (48 atoms, 8 k-points, 5 steps) on 16 vCPUs (AMD EPYC), summing to 4.1 min.", "r²SCAN+rVV10 single point, 7 runs: from 11 s (24 atoms, 21 k-points, cell with vacuum) to 72 s (60 atoms, 14 k-points, cell with vacuum) on 16 vCPUs (AMD EPYC), summing to 3.9 min.", "r²SCAN+rVV10 single point, 7 runs: from 27 s (12 atoms, 60 k-points) to 63 s (24 atoms, 10 k-points, cell with vacuum) on 4 vCPUs (AMD EPYC), summing to 4.8 min.", "r²SCAN+rVV10 single point with band energies, 3 runs (cell with vacuum): from 61 s (36 atoms, 21 k-points, bands at 21 k-points) to 2.6 min (60 atoms, 14 k-points, bands at 15 k-points) on 16 vCPUs (AMD EPYC), summing to 6.1 min.", "r²SCAN+rVV10 single point with band energies, 2 runs (12 atoms, bands at 1 k-point): 10 s (24 k-points) and 15 s (48 k-points) on 4 vCPUs (AMD EPYC).", "HSE06 single point with band energies (12 atoms, 48 k-points, bands at 1 k-point): 44 s on 16 vCPUs (AMD EPYC).", "HSE06 single point, 3 runs (cell with vacuum): from 1.7 min (24 atoms, 8 k-points) to 2.3 min (36 atoms, 4 k-points) on 16 vCPUs (AMD EPYC), summing to 5.8 min.", "Together these used 8.3 vCPU-hours.", "These runs were for 3 cuts of its faces together."]}}